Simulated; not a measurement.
{"formula": "Pb5ZrTi4O15", "space_group": "Cmm2", "property": "point defect", "of": {"defect": "Zr vacancy"}, "method": {"name": "HSE06 supercell at one k-point, with the atoms held where r²SCAN left them after a search in PBEsol, and corrected for its size", "program": "VASP 6.6.1, with our DFT code for the band gap and the permittivities, and pydefect 0.10.1 for the correction"}, "notes": ["Charges from +4 to −4 were calculated, in a supercell of 100 atoms whose images lie 10.4 Å apart. There, at one mean-value k-point, away from Γ, VASP relaxed 63 defect structures with PBEsol, and then, with r²SCAN, the best at each charge that the defect held. A relaxation stops, often at its first step in the second functional, once it is predicted to gain under 4 meV more in the first or 8 meV in the second, and that gain is counted. One that runs out of steps may have up to 50 meV left. The size correction (after Kumagai and Oba) uses a static permittivity of 19 to 84 by axis.", "Each charge's spin was chosen at a k-point that splits degenerate levels, and in PBEsol unless another came close there, so a higher one may be the true one. Only the nearest neighbours are listed, so longer bonds may be left out.", "In such a compound of Pb and Ti, HSE06's gap may be too wide as well as too narrow, and the levels' depths err with it.", "The remaining notes are on the crystal's structure and ground state.", "The gap in r²SCAN is typically 20 to 30% too narrow, by our tests."], "caution": "Some of these results are doubtful; see the notes after them.", "structure": {"cell": {"a": 5.526, "b": 27.645, "c": 4.381}, "sites": [["Pb", "2a", 0, 0, 0], ["Pb", "4e", 0, 0.2004, -0.0056], ["Pb", "4e", 0, 0.3974, 0.9962], ["Zr", "2b", 0, 0.5, 0.4433], ["Ti", "4e", 0, 0.1025, 0.4478], ["Ti", "4e", 0, 0.2991, 0.4461], ["O", "2b", 0, 0.5, 0.8924], ["O", "4c", 0.25, 0.25, 0.3507], ["O", "4e", 0, 0.103, 0.8459], ["O", "4e", 0, 0.2997, 0.8443], ["O", "8f", 0.2403, 0.0529, 0.3517], ["O", "8f", 0.2484, 0.3485, 0.3477]], "relaxed_in": "r²SCAN", "starting_structure": "a calculated one from the Materials Project"}, "values": {"host_band_gap_eV": 3.21, "stable_charges": [3, 2, 0, -4], "transition_levels": [{"charges": "+3/+2", "above_valence_band_eV": 0.28, "below_conduction_band_eV": 2.93}, {"charges": "+2/0", "above_valence_band_eV": 0.39, "below_conduction_band_eV": 2.82}, {"charges": "0/-4", "above_valence_band_eV": 0.66, "below_conduction_band_eV": 2.55}]}, "ground_state": {"method": "r²SCAN", "program": "our DFT code", "energy_above_hull_meV_per_atom": 10, "magnetic_order": "none"}, "notes_on_the_results": {"notes": ["VASP then ran HSE06 on ten of the defect's structures and on the perfect cell, with the atoms held. Those are the states that were stable in r²SCAN or might become so, and the hybrid hasn't tested any other charge. The valence-band top is the perfect cell's highest level, moved by r²SCAN's step from its k-point to the true top, and the gap of 3.2 eV is HSE06's by our DFT code. These values leave out spin–orbit coupling, which narrows the ground state's gap by 0.03 eV.", "As the Fermi level rises through the gap, the defect's charge goes from +3 to +2, then 0, then −4. (+3/+2) lies 0.28 eV above the valence-band top and 2.93 eV below the conduction-band bottom. (+2/0) lies 0.39 eV above the valence-band top and 2.82 eV below the conduction-band bottom. It takes more than one electron at once (negative U), and there the charge +1 lies 0.18 eV higher. (0/−4) lies 0.66 eV above the valence-band top and 2.55 eV below the conduction-band bottom. It takes more than one electron at once (negative U), and there the charge −1 lies 0.39 eV higher, −2 lies 0.56 eV higher and −3 lies 0.38 eV higher.", "Counting from the valence-band top, the study from r²SCAN's energies, in the same gap, has (+3/0) at 0.28 eV; (0/−4) at 0.51 eV.", "At a charge of −4, one Pb atom nearby moves 1.1 Å towards the site, and then has 3 O at 2.21 to 2.47 Å. At a charge of 0, with two unpaired electrons and 89% of the atoms' spin on two O, one O atom nearby moves 1.9 Å, and then has 1 O at 1.24 Å. At a charge of +2, one O atom nearby moves 2.1 Å, into the empty site, and then has 2 O at 1.46 Å. At a charge of +3, with one unpaired electron and 83% of the atoms' spin on three O, one O atom nearby moves 2.1 Å, into the empty site, and then has 2 O at 1.38 Å.", "At a charge of +3, HSE06 leaves a force of 1.6 eV/Å, net of any in the perfect cell, on an atom, so that state might gain up to some tenths of an eV by relaxing.", "At a charge of −2 at least one starting structure didn't settle, or rearranged the whole cell, and is left out. At a charge of −2 or above, the vacancy's holes can bond the anions around it in many ways. So further starting structures brought those anions together, or moved one towards the empty site. The most promising new structures, if any, were also relaxed in r²SCAN, and count where it finds them clearly lower. A still lower one isn't ruled out. That near the valence-band top, and at so high a charge, (+3/+2) may not lie in the gap at all, given the error of the correction for the cell's size."], "on_the_method": {"known_error": "This sort of defect wasn't checked systematically, but donors' levels deeper than 0.1 eV were 0.3 eV from measured ones on average, and anion vacancies' 0.5 eV."}}, "run_times": {"this_property": ["Our DFT code, r²SCAN single point (25 atoms, 30 k-points): 22 s on 4 vCPUs (AMD EPYC).", "Our DFT code, HSE06 single point with band energies (25 atoms, 30 k-points, bands at 4 k-points): 4.1 min on 16 vCPUs (AMD EPYC).", "Our DFT code, r²SCAN single point with band energies (25 atoms, 72 k-points, bands at 4 k-points): 44 s on 4 vCPUs (AMD EPYC).", "Our DFT code, r²SCAN DFPT Γ-point phonons, permittivity and Born charges with their ground state (25 atoms, 30 k-points, further k-points of its own for the field's response): 2.4 min on 16 vCPUs (AMD EPYC).", "Our DFT code, r²SCAN DFPT Γ-point phonons with their ground state (25 atoms, 100 k-points): 3.1 min on 16 vCPUs (AMD EPYC).", "pydefect, finite-size charge corrections, 80 runs: 2 to 7 s each on 4 vCPUs, summing to 4.3 min.", "Its runs, timed or not, include those on the perfect crystal, and the semilocal search for the defect's structures."]}}